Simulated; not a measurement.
{"formula": "ScIn3F6", "space_group": "I4/m", "property": "band gap", "method": {"name": "HSE06, without phonons or spin–orbit coupling, but for the values that name the coupling", "program": "dft", "known_error": "In our tests on 31 oxides and halides of Zn, Cd, Ga, In, Ge, Sn or Sb, HSE06's gap was nearly always narrower than the measured one, by 0.55 eV on average."}, "notes": ["Coordinates of k are in the reciprocal axes of the conventional cell."], "values": {"band_gap_eV": 2.69, "gap_type": "indirect", "valence_top_at": "Γ", "conduction_bottom_at": "zone-boundary point k = (0.5, 0.5, 0.5)", "least_direct_gap_eV": 3.46, "least_direct_gap_at": "zone-boundary point k = (0.5, 0.5, 0.5)", "band_gap_with_spin_orbit_eV": 2.67}, "structure": {"cell": {"a": 6.32, "c": 9.239}, "sites": [["Sc", "2a", 0, 0, 0], ["In", "2b", 0, 0, 0.5], ["In", "4d", 0, 0.5, 0.25], ["F", "4e", 0, 0, 0.2183], ["F", "8h", 0.1264, 0.2941, 0]], "relaxed_in": "r²SCAN", "starting_structure": "a calculated one from the Open Quantum Materials Database"}, "ground_state": {"method": "r²SCAN", "program": "dft", "energy_above_hull_meV_per_atom": 119, "band_gap_eV": 2.16, "magnetic_order": "none"}, "notes_on_the_results": {"notes": ["The gap with spin–orbit coupling is HSE06's, less the 0.02 eV that the coupling takes from the gap in r²SCAN on this structure."]}, "run_times": {"this_property": ["HSE06 single point (10 atoms, 4×4×4 k-mesh): 11 s on 16 vCPUs (AMD EPYC).", "r²SCAN+SOC single point with band energies (10 atoms, 4×4×4 k-mesh, with a search for the band edges over many further k-points): 10 s on 16 vCPUs (AMD EPYC).", "Together these used 5.6 vCPU-minutes.", "Of these, the runs added for a study of the band edges with spin–orbit coupling (methods run: r²SCAN+SOC) used 2.7 vCPU-minutes.", "A calculation may also rest on runs that weren't added for it."]}}